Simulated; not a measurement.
{"formula": "AuScTe2", "space_group": "P2_1/c", "property": "band gap under pressure", "method": {"name": "r²SCAN+rVV10, from cells of slightly less and more volume with the shape and atoms relaxed, at 0 K", "program": "dft", "known_error": "In our tests of r²SCAN on nine mostly stiff crystals without moments, the gap's dE/d ln V was on average 1.0 eV from the measured one and its dE/dP 7 meV per GPa, though a soft crystal's error per GPa can be many times that."}, "notes": ["Its molecules, chains or layers are only weakly bound to one another, so the modulus, and any slope per GPa, is rough.", "The slopes leave out spin–orbit coupling, which can change them.", "The remaining notes are on the crystal's structure and ground state.", "Without spin–orbit coupling, a narrow gap in r²SCAN+rVV10 of a compound of Sb, Te, Hg or Tl can be too wide as well as too narrow.", "With spin–orbit coupling a gap in r²SCAN+rVV10 is usually too narrow, so it needn't be nearer the real one than the gap without."], "structure": {"cell": {"a": 8.34, "b": 7.052, "c": 8.761, "beta": 118.1}, "sites": [["Au", "4e", 0.1172, 0.156, 0.0641], ["Sc", "4e", 0.0421, 0.5413, 0.8158], ["Te", "4e", 0.2247, 0.7181, 0.1637], ["Te", "4e", 0.3203, 0.2475, 0.4012]], "relaxed_in": "r²SCAN+rVV10", "starting_structure": "a calculated one from the Alexandria database"}, "values": {"gap_slope_with_pressure_meV_per_GPa": -117, "gap_slope_with_log_volume_eV": 2.68, "least_direct_gap_slope_with_log_volume_eV": 2.68, "hydrostatic_bulk_modulus_GPa": 22.9}, "ground_state": {"method": "r²SCAN+rVV10", "program": "dft", "energy_above_hull_meV_per_atom": 82, "band_gap_eV": 0.7, "band_gap_with_spin_orbit_eV": 0.57, "magnetic_order": "none"}, "notes_on_the_results": {"notes": ["With 2% less and more volume (steps of 0.02 in ln V), and the shape and atoms relaxed, the pressure changes by +0.50 and −0.41 GPa, which is a bulk modulus of 22.9 GPa. Each 1% of volume changes a by 0.51%, b by 0.29% and c by 0.09%, and the angles too.", "The r²SCAN+rVV10 gap changes by −55 meV when squeezed and by +52 meV when stretched, so dE/d ln V is 2.68 eV and dE/dP is −116.9 meV per GPa.", "The gap stays direct, so the least direct gap has nearly the same slope."]}, "run_times": {"this_property": ["r²SCAN+rVV10 relaxation in a fixed cell, 9 runs (16 atoms, 90 k-points): from 25 s (1 step) to 65 s (5 steps) on 16 vCPUs (Intel Xeon), summing to 7.0 min.", "r²SCAN+rVV10 single point with band energies, 3 runs (16 atoms, 60 k-points, bands at 38 k-points): 14 to 51 s each on 16 vCPUs (Intel Xeon), summing to 86 s.", "Together these used 2.3 vCPU-hours."]}}